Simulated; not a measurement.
{"formula": "CrTi5(PO4)6", "space_group": "P1", "property": "band gap and magnetic moments under pressure", "method": {"name": "r²SCAN+U (U = 1 eV on Cr and 1.4 eV on Ti), from cells of slightly less and more volume with the shape and atoms relaxed, at 0 K", "program": "dft", "known_error": "In our tests of r²SCAN on nine mostly stiff crystals without moments, the gap's dE/d ln V was on average 1.0 eV from the measured one and its dE/dP 7 meV per GPa, though a soft crystal's error per GPa can be many times that, and those tests say nothing of a magnet's slopes."}, "notes": ["The remaining notes are on the crystal's structure and ground state.", "In our tests on oxides, the gap in r²SCAN with a U missed measured ones by 0.5 eV on average, and was about as often too wide as too narrow.", "r²SCAN+U can choose the wrong magnetic order, or give one to a crystal that really has none.", "With a U, an order of the d orbitals can distort a crystal far more than it really does."], "caution": "The crystal's structure or ground state is in some doubt; see the notes after the results.", "values": {"gap_slope_with_pressure_meV_per_GPa": 17.4, "gap_slope_with_log_volume_eV": -2.59, "least_direct_gap_slope_with_log_volume_eV": -2.69, "log_moment_slope_with_log_volume": 0.12, "hydrostatic_bulk_modulus_GPa": 149}, "structure": {"cell": {"a": 8.419, "b": 8.42, "c": 8.468, "alpha": 61.57, "beta": 61.54, "gamma": 61.69}, "sites": [["Cr", "1a", 0, 0, 0], ["Ti", "1a", 0.143, 0.1436, 0.1448], ["Ti", "1a", 0.2816, 0.2824, 0.2849], ["Ti", "1a", 0.4981, 0.4994, 0.4984], ["Ti", "1a", 0.6403, 0.6402, 0.6414], ["Ti", "1a", 0.782, 0.781, 0.7844], ["P", "1a", 0.0978, 0.6873, 0.3873], ["P", "1a", 0.1819, 0.6026, 0.8915], ["P", "1a", 0.3867, 0.0972, 0.6868], ["P", "1a", 0.6019, 0.8905, 0.1821], ["P", "1a", 0.6876, 0.3862, 0.1004], ["P", "1a", 0.8898, 0.1829, 0.6054], ["O", "1a", 0.0291, 0.6358, 0.8222], ["O", "1a", 0.0471, 0.2016, 0.4066], ["O", "1a", 0.0812, 0.8855, 0.2314], ["O", "1a", 0.1416, 0.7577, 0.9589], ["O", "1a", 0.1446, 0.529, 0.3175], ["O", "1a", 0.199, 0.4035, 0.0498], ["O", "1a", 0.2317, 0.0797, 0.8842], ["O", "1a", 0.251, 0.6491, 0.4583], ["O", "1a", 0.3175, 0.1431, 0.5288], ["O", "1a", 0.3812, 0.5847, 0.735], ["O", "1a", 0.4018, 0.0487, 0.2], ["O", "1a", 0.4582, 0.2511, 0.6476], ["O", "1a", 0.5289, 0.3158, 0.1474], ["O", "1a", 0.5446, 0.899, 0.697], ["O", "1a", 0.5829, 0.7347, 0.3801], ["O", "1a", 0.6353, 0.8221, 0.0291], ["O", "1a", 0.6498, 0.4565, 0.2535], ["O", "1a", 0.6983, 0.5431, 0.9037], ["O", "1a", 0.7331, 0.3826, 0.5868], ["O", "1a", 0.7568, 0.959, 0.142], ["O", "1a", 0.8205, 0.0292, 0.6396], ["O", "1a", 0.8865, 0.2304, 0.0831], ["O", "1a", 0.8999, 0.6971, 0.5449], ["O", "1a", 0.9569, 0.1442, 0.7596]], "relaxed_in": "r²SCAN+U (U = 1 eV on Cr and 1.4 eV on Ti)", "starting_structure": "a calculated one from the Materials Project"}, "ground_state": {"method": "r²SCAN+U", "program": "dft", "energy_above_hull_meV_per_atom": 46, "band_gap_eV": 0.59, "magnetic_order": "ferrimagnetic", "kind_of_order_is_decided_in_this_method": false}, "notes_on_the_results": {"notes": ["With 2% less and more volume (steps of 0.02 in ln V), and the shape and atoms relaxed, in the same magnetic order, the pressure changes by +3.13 and −2.81 GPa, which is a bulk modulus of 149 GPa. Each 1% of volume changes a by 0.41%, b by 0.41% and c by 0.41%, and the angles too.", "The r²SCAN+U gap changes by +55 meV when squeezed and by −49 meV when stretched, so dE/d ln V is −2.59 eV and dE/dP is 17.4 meV per GPa.", "The least direct gap changes by +56 meV when squeezed and by −51 meV when stretched, so its dE/d ln V is −2.69 eV and its dE/dP is 18.1 meV per GPa.", "The integral of the spin density's size, which is 0.23 μB per atom, changes by −0.24% when squeezed and by +0.23% when stretched, so d ln m/d ln V is 0.12. The net moment doesn't change.", "The remaining notes are on the crystal's structure and ground state.", "The crystal's structure is within 0.1 Å of space group R3.", "The crystal's relaxation began in space group R3 with 36 atoms in the primitive cell, and didn't keep that symmetry.", "The magnetic order is undecided, since the lowest states are too close to rank with confidence."]}, "run_times": {"this_property": ["r²SCAN+U relaxation in a fixed cell, 9 runs (36 atoms, 108 k-points, spin-polarised): from 3.4 min (1 step) to 17 min (6 steps) on 16 vCPUs, summing to 84 min.", "r²SCAN+U single point with band energies, 3 runs (36 atoms, 108 k-points, bands at 50 k-points, spin-polarised): 80 s to 4.4 min each on 16 vCPUs, summing to 7.8 min.", "Together these used 25 vCPU-hours."]}}